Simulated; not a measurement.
{"formula": "Ag2CuF6", "space_group": "P2_1/c", "property": "orbital make-up of the electronic states", "method": {"name": "r²SCAN+U (U = 3 eV on Cu), with Löwdin's projections of the states", "program": "our DFT code", "known_error": "In our tests on eleven compounds of Cr to Ni, VASP's U, which acts on other orbitals than our DFT code's, gave the d states 1 to 9 points more of the valence edge, in one made the lowest empty state another band's, and moved the d states' centre up by up to 0.4 eV and the anion's p down by up to 0.6 in the five where those were compared, while another choice of orbitals often changes a share by 10 to 60% of itself."}, "notes": ["Our DFT code projects the states on free atoms' orbitals, made orthogonal by Löwdin's method, and our own script averages over energy, so counts and shares are approximate.", "A shell's centre is the mean energy of the middle 80% of its filled states, over all its element's atoms, and its marks are the means around their 10% and 90% points. Its count includes its share of the bonds, so a formally empty shell has one too.", "What a shell has below the lowest energy that is counted, as in the 2s bands of N, O and F, is left out, so its count can be short.", "Energies are from the valence-band top, and states are counted down to −12 eV. A shell may have gaps between its marks, so its centre is a mean and needn't be a level. Weight in a distant band can pull a mark far out, and the centre too.", "The U lowers the filled states of the shell that it acts on and raises the empty ones, so these figures depend on its size.", "The shares of the highest filled and the lowest empty state are means over any states that are degenerate with them. Those within 0.3 eV can differ, since a flatter band nearby can outweigh that state.", "The rest of the states lies in shells that aren't named, such as most elements' outer s, or in no orbital, as between the atoms. Most metals' empty p shells aren't projected on, so their neighbours' counts and shares take in part of that weight.", "The remaining notes are on the crystal's structure and ground state.", "r²SCAN+U can choose the wrong magnetic order, or give one to a crystal that really has none.", "Where Cu is beyond divalent, the gap and the moments can be false: r²SCAN with a U gave both to LaCuO₃, whose films are paramagnetic metals (Wang et al., arXiv:2504.07369, 2025).", "With a U, an order of the d orbitals can distort a crystal far more than it really does."], "caution": "The crystal's structure or ground state is in some doubt; see the notes after the results.", "values": {"filled_shells": {"Ag 4d": {"electrons_per_atom": 9.3, "centre_eV": -2.33, "lower_mark_eV": -5.0, "upper_mark_eV": -0.6}, "Cu 3d": {"electrons_per_atom": 9.1, "centre_eV": -3.1, "lower_mark_eV": -5.5, "upper_mark_eV": -1.3}, "F 2p": {"electrons_per_atom": 5.7, "centre_eV": -3.38, "lower_mark_eV": -5.4, "upper_mark_eV": -1.2}}, "shares_within_0.3_eV_of_the_valence_band_top_percent": {"Ag 4d": 47, "F 2p": 46, "Cu 3d": 5, "the rest": 2}, "shares_within_0.3_eV_of_the_conduction_band_bottom_percent": {"Ag 4d": 59, "F 2p": 37, "Cu 3d": 1, "the rest": 3}, "shares_of_the_highest_filled_state_percent": {"F 2p": 46, "Ag 4d": 43, "Cu 3d": 8, "the rest": 2}, "shares_of_the_lowest_empty_state_percent": {"Ag 4d": 60, "F 2p": 34, "Cu 3d": 1, "the rest": 5}}, "structure": {"cell": {"a": 4.864, "b": 4.769, "c": 11.173, "beta": 107.88}, "sites": [["Ag", "4e", 0.3259, 0.0097, 0.336], ["Cu", "2a", 0, 0, 0], ["F", "4e", 0.0693, 0.6718, 0.3573], ["F", "4e", 0.2545, 0.2028, 0.4931], ["F", "4e", 0.3825, 0.6772, 0.6739]], "relaxed_in": "r²SCAN+U (U = 3 eV on Cu)", "starting_structure": "a calculated one from the Open Quantum Materials Database"}, "ground_state": {"method": "r²SCAN+U", "program": "our DFT code", "energy_above_hull_meV_per_atom": 18, "magnetic_order": "antiferromagnetic"}, "notes_on_the_results": {"notes": ["The remaining notes are on the crystal's structure and ground state.", "The crystal's relaxation began in space group P4_2/mnm with 18 atoms in the primitive cell, and didn't keep that symmetry.", "The electrons with a U may settle in several states, and this is the lowest that a search found in this cell.", "The crystal has moments on Ag, which has no U, and in our tests on such compounds the gap in r²SCAN+U was typically a third of HSE06's."]}, "run_times": {"this_property": ["Our DFT code, r²SCAN+U single point with density of states (36 atoms, 54 k-points, 432-point k-mesh for the density of states, spin-polarised): 2.9 min on 16 vCPUs (AMD EPYC)."]}}